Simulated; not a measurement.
{"formula": "NbBr5", "space_group": "P-1", "property": "each d shell's own U and V, and the gap and moments with them", "method": {"name": "linear response for U and V in r²SCAN, starting from the crystal as relaxed in r²SCAN+rVV10", "program": "dft", "settings": {"element": "Nb"}, "run_in": "r²SCAN+U+V", "as_run": ["The DFT code calculated U and V by linear response in r²SCAN, without spin and with no atom moved, and repeated that until they were self-consistent."], "by_quantity": ["band gap: r²SCAN with its own U and V"], "in_general": "U, the repulsion within a d shell, and V, that with the ligands' p shells, come from their occupations' response to shifted levels, self-consistently in r²SCAN, on the ground state's structure and magnetic order. A U belongs to its functional and orbitals, here the 2+ ions'. Gaps missed measured ones by 0.4 eV on average in chlorides, bromides and chalcogenides, and 1 in oxides. MnF₂'s is over 3 eV too narrow. The DFT code calculates the states, their responses and each U and V. Our own scripts take means, gaps and orbitals' shares from its outputs, and the middle of any V that it gives only as a range.", "caveats": ["U and V are calculated, but the orbitals on which they act were chosen here partly for giving gaps nearer to some measured ones, perhaps including this crystal's."]}, "notes": ["The DFT code calculated U and V by linear response in r²SCAN, without spin and with no atom moved, and repeated that until they were self-consistent."], "values": {"mean_U_by_linear_response_in_r²SCAN_in_eV": 2.7, "mean_V_to_the_ligands_by_linear_response_in_r²SCAN_in_eV": 0.14, "band_gap_by_r²SCAN+U+V_in_eV": 2.07, "band_gap_by_r²SCAN+U_with_its_own_U_and_no_V_in_eV": 1.98, "largest_moment_of_an_atom_by_r²SCAN+U+V_in_μB": 0}, "structure": {"cell": {"a": 6.485, "b": 7.067, "c": 9.614, "alpha": 108.93, "beta": 90.89, "gamma": 116.15}, "sites": [["Nb", "2i", 0.1073, 0.2225, 0.2236], ["Br", "2i", 0.0763, 0.8139, 0.5621], ["Br", "2i", 0.1236, 0.6156, 0.8516], ["Br", "2i", 0.2479, 0.1873, 0.9547], ["Br", "2i", 0.3105, 0.0051, 0.2484], ["Br", "2i", 0.4559, 0.5861, 0.3348]], "relaxed_in": "r²SCAN+rVV10", "starting_structure": "a measured one from the Crystallography Open Database"}, "notes_on_the_results": {"notes": ["U: Nb 2.70 eV. V: Nb–Br 0.17 eV at 2.42 Å and 0.05 eV at 2.73 Å, with 0.21 eV at lengths between.", "Raising the d levels of one Nb atom drives electrons out of its shell at 0.704 per eV with the potential held, and at 0.203 once the other electrons have responded. U is roughly the difference of those two rates' reciprocals.", "Occupations of the natural d orbitals, out of 1: Nb, 3.11 electrons, 0.42, 0.39, 0.25 × 3 of each spin.", "Band gap: U and V give 2.07 eV, the same U alone gives 1.98 eV, and plain r²SCAN gives 1.74 eV.", "Within 0.3 eV of the k-mesh's band edges, the valence band is 99% Br p, and the conduction band 75% Nb d and 22% Br p. Here d is counted on the 2+ ions' orbitals."]}, "run_times": {"this_calculation": ["r²SCAN+U+V self-consistent Hubbard parameters by DFPT with ground states and bands (12 atoms, 6 k-points, 8-point q-mesh): 4.5 min on 16 vCPUs (AMD EPYC)."]}}